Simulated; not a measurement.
{"formula": "La8PdAu2", "space_group": "C2/m", "property": "Bader charges", "method": {"name": "r²SCAN, with Bader's analysis of the density", "program": "our DFT code", "known_error": "In our tests on over 100 crystals, our DFT code's and VASP's mean charges of an element differed by 0.01 e in the median, and by about 0.3 e at most, in perchlorates, where our DFT code's match a calculation with all the electrons."}, "notes": ["Sites are numbered by element in the order of the structure's list, and are given only where an element's atoms differ by 0.05 e or more.", "A Bader charge is not an oxidation state: in a salt it's usually smaller, and in an alloy it also counts how the atoms share the space.", "Our own script averages the atoms' charges, and gives any maximum of the density on a bond between two like atoms of a non-metal or metalloid to those atoms.", "Electrons between the atoms, as in an electride, count as an atom's unless the density has a maximum there.", "The values leave out spin–orbit coupling."], "values": {"mean_charges_e": {"La": 0.78, "Pd": -2.02, "Au": -2.1}, "charges_of_unlike_sites_e": {"La1": 0.56, "La2": 1.09, "La3": 0.63, "La4": 0.83}, "mean_basin_volumes_Å3": {"La": 29.1, "Pd": 34.6, "Au": 35.9}}, "structure": {"cell": {"a": 19.3, "b": 5.26, "c": 7.068, "beta": 108.79}, "sites": [["La", "4i", 0.0894, 0, 0.4671], ["La", "4i", 0.1702, 0, 0.0103], ["La", "4i", 0.2981, 0, 0.6544], ["La", "4i", 0.4783, 0, 0.206], ["Pd", "2a", 0, 0, 0], ["Au", "4i", 0.3294, 0, 0.2558]], "relaxed_in": "r²SCAN", "starting_structure": "a calculated one from the Alexandria database"}, "ground_state": {"method": "r²SCAN", "program": "our DFT code", "energy_above_hull_meV_per_atom": 27, "magnetic_order": "none"}, "run_times": {"this_property": ["Our DFT code, r²SCAN single point with Bader charges (11 atoms, 288 k-points): 27 s on 16 vCPUs (AMD EPYC)."]}}